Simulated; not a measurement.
{"formula": "HI2", "space_group": "C2/m", "property": "electric field gradients and quadrupole couplings", "method": {"name": "r²SCAN+rVV10", "program": "dft", "known_error": "These runs use's own PAW data, which differ from the ground state's."}, "notes": ["The gradients are for atoms at rest. Vzz is the tensor's principal value of largest size. A coupling is the size of eQVzz/h, for the isotope's tabulated quadrupole moment Q (Stone, IAEA, INDC(NDS)-0833, 2021). A site's number counts its element's sites in the structure's order.", "Spin–orbit coupling is left out, which can move the gradients at and beside I. In our tests it moved some heavy elements' by next to nothing, and Bi's in Bi₂Se₃ by over half.", "Our tests had no ²H."], "caution": "Some of these results are doubtful; see the notes after them.", "values": {"sites": {"H": {"Vzz_1e21_V_per_m2": 3.14, "asymmetry": 0.0, "isotope": "2H", "quadrupole_coupling_size_MHz": 0.217, "highest_NQR_line_MHz": 0.163}, "I1": {"Vzz_1e21_V_per_m2": 116, "asymmetry": 0.37, "Vzz_axis": "along a", "isotope": "127I", "quadrupole_coupling_size_MHz": 1924, "highest_NQR_line_MHz": 563}, "I2": {"Vzz_1e21_V_per_m2": 116, "asymmetry": 0.37, "Vzz_axis": "along a", "isotope": "127I", "quadrupole_coupling_size_MHz": 1933, "highest_NQR_line_MHz": 565}}}, "structure": {"cell": {"a": 5.594, "b": 11.396, "c": 6.897, "beta": 92.94}, "sites": [["H", "4i", 0.0495, 0, 1.0382], ["I", "4g", 0, 0.2873, 0], ["I", "4i", 0.2465, 0, 0.445]], "relaxed_in": "r²SCAN+rVV10", "starting_structure": "a calculated one from the Alexandria database"}, "ground_state": {"method": "r²SCAN+rVV10", "program": "dft", "energy_above_hull_meV_per_atom": null, "magnetic_order": "none"}, "notes_on_the_results": {"notes": ["By Löwdin's projections in the DFT code, I1's p orbital along the axis of Vzz holds 1.18 electrons, and the two across it 1.90 each on average; I2's p orbital along the axis of Vzz holds 1.17 electrons, and the two across it 1.91 each on average. These counts move charge from anions to cations, so they compare only between sites with like neighbours, and to about 0.03 electron. In our tests such counts followed large changes of a gradient, but not always those of about 10%.", "At H, a coarser mesh of k-points may change the gradient by up to a quarter, or by 0.04 × 10²¹ V/m² where it is small.", "The remaining notes are on the crystal's structure and ground state.", "The crystal's relaxation moved far from the starting structure.", "The ground state's bands, in r²SCAN+rVV10, touch or overlap only slightly, and that functional can close a real gap.", "We don't give the energy above the hull, which is in doubt."]}, "run_times": {"this_property": ["r²SCAN+rVV10 single point with electric field gradients (6 atoms, 1,890 k-points): 2.3 min on 4 vCPUs (Intel Xeon).", "r²SCAN+rVV10 single point with electric field gradients on a coarser k-mesh as a check (6 atoms, 945 k-points): 60 s on 4 vCPUs (Intel Xeon).", "r²SCAN+rVV10 single point (6 atoms, 432 k-points): 22 s on 16 vCPUs (Intel Xeon).", "Together these used 19 vCPU-minutes."]}}